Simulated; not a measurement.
{"formula": "C10H8Cl2O4", "space_group": "P-1", "property": "refractive index and optical absorption", "method": {"name": "r²SCAN+rVV10 by independent particles, moved to HSE06's gap, without excitons, local fields, phonons or spin–orbit coupling", "program": "dft", "known_error": "In our tests on three crystals of molecules or rare-gas atoms the refractive index was 6 to 9% too high, partly because their relaxed cells are denser than the measured ones."}, "notes": ["Local fields, which are strong in a molecule or a molecular ion, would lower the index most along its bonds, and can halve the birefringence, though they hardly changed a carbonate's.", "The onsets rest on HSE06's gap, which is too narrow in such crystals, and leave out excitons, which lower a real edge and so take back much of that error, or reverse it. In our two tests, that gap lay 0.3 and 0.4 eV above the measured edge of absorption.", "Coordinates of k are in the reciprocal axes of the conventional cell.", "The remaining notes are on the crystal's structure and ground state.", "In a crystal of molecules, the gap in r²SCAN+rVV10 was typically 35 to 45% narrower than by G₀W₀ in our tests."], "structure": {"cell": {"a": 6.907, "b": 7.594, "c": 10.458, "alpha": 97.47, "beta": 110.09, "gamma": 88.15}, "sites": [["C", "2i", 0.1765, 0.2165, 0.2426], ["C", "2i", 0.1788, 0.6917, 0.1278], ["C", "2i", 0.2086, 0.2945, 0.3876], ["C", "2i", 0.2072, 0.1758, 0.4777], ["C", "2i", 0.2414, 0.6166, 0.3487], ["C", "2i", 0.2398, 0.4763, 0.435], ["C", "2i", 0.2395, 0.2357, 0.6147], ["C", "2i", 0.2715, 0.5355, 0.5726], ["C", "2i", 0.2733, 0.4165, 0.6626], ["C", "2i", 0.3349, 0.151, 0.0767], ["H", "2i", 0.0794, 0.7998, 0.145], ["H", "2i", 0.1176, 0.626, 0.0232], ["H", "2i", 0.1879, 0.0349, 0.4429], ["H", "2i", 0.2465, 0.0273, 0.0388], ["H", "2i", 0.2592, 0.2533, 0.0133], ["H", "2i", 0.2969, 0.6759, 0.6087], ["H", "2i", 0.3338, 0.7437, 0.1498], ["H", "2i", 0.4922, 0.1351, 0.0777], ["O", "2i", 0.0121, 0.1601, 0.1618], ["O", "2i", 0.1851, 0.5574, 0.2148], ["O", "2i", 0.287, 0.7706, 0.3949], ["O", "2i", 0.3527, 0.2098, 0.217], ["Cl", "2i", 0.237, 0.084, 0.7226], ["Cl", "2i", 0.3187, 0.4941, 0.8328]], "relaxed_in": "r²SCAN+rVV10", "starting_structure": "a measured one from the Crystallography Open Database"}, "values": {"refractive_index_at_long_wavelengths": 1.75, "electronic_permittivity": 3.08, "refractive_index_at_589_nm": 1.8, "refractive_index_at_589_nm_by_polarisation": {"at 18° from a": 1.57, "at 29° from b": 1.85, "at 18° from c": 1.95}, "birefringence_at_long_wavelengths": 0.335, "birefringence_at_589_nm": 0.383, "abbe_number": 22, "onset_of_direct_absorption_at_1_per_μm_eV": 4.38, "onset_above_band_gap_eV": 0.02, "onset_of_direct_absorption_at_10_per_μm_eV": 4.41, "direct_absorption_at_589_nm_per_μm": 0, "efficiency_of_an_ideal_solar_cell_0.5_μm_thick_by_direct_absorption_percent": 0.0}, "ground_state": {"method": "r²SCAN+rVV10", "program": "dft", "energy_above_hull_meV_per_atom": 263, "magnetic_order": "none"}, "notes_on_the_results": {"notes": ["Every transition is moved up by 0.83 eV, which makes the least direct gap 4.38 eV, as in HSE06. The band gap in HSE06 is 4.35 eV, and without phonons nothing is absorbed between the two.", "The transition across r²SCAN+rVV10's least direct gap, at a point near k = (0.31, 0.2, −0.67), is weak: its Kane energy 2|p|²/m is 0.25 eV, as a mean over polarisations. The first transition at that point whose mean Kane energy is 1 eV or more lies 0.50 eV higher. But absorption is strong just above that gap, so the transition across the least direct gap doesn't describe the edge.", "Some polarisation reaches 1 per μm at 4.38 eV, and at 4.93 eV all of them do, a spread of 0.55 eV. The first polarisation lies nearly perpendicular to the ac plane and the last nearly perpendicular to the bc plane, 90° apart.", "Up to 11 eV, the mean ε₂, smoothed by 0.1 eV, has peaks of 4.4 at 5.0 eV, 2.8 at 5.5 eV and 1.6 at 7.5 eV.", "The remaining notes are on the crystal's structure and ground state.", "Its volume ends 9% smaller than in the measured structure from which it began. The calculation leaves out thermal and zero-point expansion."]}, "run_times": {"this_property": ["HSE06 single point with band energies (48 atoms, 12 k-points, bands at 8 k-points): 59 s on 16 vCPUs (Intel Xeon).", "r²SCAN+rVV10 single point with independent-particle optics (48 atoms, 40 k-points, 20-point k-mesh for the optics, 207 bands, k·p interpolation between the k-points): 60 s on 16 vCPUs (Intel Xeon).", "r²SCAN+rVV10 single point with independent-particle optics (48 atoms, 40 k-points, 1 k-point for the optics, 75 empty bands): 37 s on 16 vCPUs (Intel Xeon).", "Together these used 42 vCPU-minutes."]}}